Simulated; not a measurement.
{"formula": "Y3RhTe", "space_group": "P2_1/m", "property": "optical response and colour of a metal", "method": {"name": "r²SCAN+rVV10", "program": "dft", "known_error": "In our tests on 21 metals, its reflectance near 633 nm missed the measured one by 4 percentage points in the median, but by 19 to 28 in copper, TiN and AuAl₂, and in an earlier test by 38 in VN."}, "notes": ["The spectrum is that of independent particles, without local fields or spin–orbit coupling. The free electrons' damping isn't calculated, but taken as 0.1 eV. The transitions between bands are smeared by 0.1 eV, and their lifetimes, which would smooth peaks and dips, are left out.", "A reflectance is a flat surface's at normal incidence, and the colour is that of its mirror reflection in daylight. They and ε are means over polarisations. The film is free-standing and has that mean ε, and the sunlight is AM1.5G. The sphere is far smaller than the wavelength, and a value for a range is a mean over photon energy. The dip is the lowest clear local minimum from 390 to 750 nm, and its place is only rough.", "The lowest plasmon is taken as the first energy at which ε₁ rises through zero with an ε₂ under 2, or under 5 if that zero is sharp. The strongest peak of energy loss can lie far higher. Over 8 eV ε₁ often grazes zero, so the plasmon can be many eV wide, and another zero could have counted. Its energy hasn't been tested against measurement."], "values": {"unscreened_plasma_energy_of_free_electrons_eV": 2.26, "least_unscreened_plasma_energy_over_polarisations_eV": 1.86, "polarisation_of_plasmon_and_onset": "in the direction in which the crystal conducts best", "lowest_plasmon_eV": 13.46, "interband_onset_eV": null, "reflectance_percent": {"450 nm": 38, "550 nm": 35, "633 nm": 38, "650 nm": 39}, "permittivity_at_633_nm": {"ε1": 2.1, "ε2": 9.2}, "dip_in_reflectance": {"wavelength_nm": 490, "reflectance_percent": 34}, "interband_ε2": {"0.5 eV": 47, "0.75 eV": 24, "1 eV": 23, "1.25 eV": 17, "1.5 eV": 14, "2 eV": 9.0, "3 eV": 9.6, "5 eV": 7.7}, "colour_CIELAB": {"L*": 67, "a*": 3, "b*": -1, "C*": 4}, "sunlight_absorbed_by_an_opaque_piece_percent": 54, "daylight_through_a_10_nm_film_percent": 44, "width_of_hyperbolic_range_eV": 0.0, "absorption_of_a_small_sphere_in_water_um2_per_um3": {"400 to 700 nm": 18, "700 to 1350 nm": 9.1}, "mean_interband_ε2_from_800_to_2500_nm": 23}, "structure": {"cell": {"a": 8.533, "b": 3.87, "c": 8.696, "beta": 89.01}, "sites": [["Y", "2e", 0.092, 0.25, 0.145], ["Y", "2e", 0.665, 0.25, 0.1471], ["Y", "2e", 0.8349, 0.25, 0.5051], ["Rh", "2e", 0.109, 0.25, 0.7266], ["Te", "2e", 0.6131, 0.25, 0.7966]], "relaxed_in": "r²SCAN+rVV10", "starting_structure": "a calculated one from the Alexandria database"}, "ground_state": {"method": "r²SCAN+rVV10", "program": "dft", "energy_above_hull_meV_per_atom": 126, "magnetic_order": "none"}, "notes_on_the_results": {"notes": ["The free electrons' plasma energy is 2.26 eV (2.7 at 37° from c, 2.2 along b and 1.9 at 38° from a). The plasmon is given for light polarised in the direction in which the crystal conducts best. That polarisation's ε₁ first rises through zero at 1.69 eV, but with an ε₂ of 10 that is too damped to count as a plasmon. The lowest zero that is sharp, or has little loss, is the plasmon at 13.46 eV.", "For light polarised in the direction in which the crystal conducts best, the ε₂ of the transitions between bands is already over 1 at 0.3 eV, the lowest energy that is looked at, so no onset is given. A clear window, in which it stays under 1 just above the plasmon, is looked for only where the plasmon lies under 5 eV.", "At 633 nm, by axis, ε is −0.23 + 10i along b, 0.33 + 9.9i at 24° from c and 6.3 + 7.6i at 25° from a. Depending on the polarisation, the reflectance runs from 31 to 43%, a contrast of 11 points by the unrounded values.", "The absorption of a small sphere of it in water has no strong, clear peak between 0.5 and 5 eV, but rises to 59 μm² per μm³ by 5 eV. The sphere's plasmon needs ε₁ near −3.5 and a small ε₂.", "From 0.75 eV to 1.97 eV, ε₁ is negative for one polarisation and positive for another, and that is the widest of several such stretches. But to count as hyperbolic it has to be larger in size than ε₂ in both, and no such range is 0.05 eV wide. Within that stretch it comes nearest at 1.64 eV, where ε is −4.2 + 15i along b and 3.4 + 8.5i at 29° from a."]}, "run_times": {"this_property": ["r²SCAN+rVV10 single point with independent-particle optics (10 atoms, 216 k-points, 108-point k-mesh for the optics, 186 bands, k·p interpolation between the k-points): 68 s on 16 vCPUs (Intel Xeon)."]}}